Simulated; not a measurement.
{"formula": "Hg3HfTe2F6", "space_group": "P-3m1", "property": "relaxed structure and formation energy", "method": {"name": "r²SCAN+rVV10", "program": "dft", "known_error": "On layered crystals in our tests, it missed measured formation enthalpies by 0.08 eV per atom and volumes by 1.9% on average; but in 131 F-rich crystals, r²SCAN+rVV10, mostly without a U, made every volume smaller than the measured one, by 6% on average. Its competing phases and elements may have used any of our builds. Put on one zero, their energies agreed within 0.13 meV per atom in nine of ten, but about one magnetic run in fifty ended in another state."}, "notes": ["The values with spin–orbit coupling rest on a further run, with no atom moved. All the others leave it out.", "The hull is built from a list of measured and predicted phases of these elements, in the same method. Most of those were relaxed by a learned potential and then loosely by DFT, which in a few left the potential's cell as it was.", "In our tests the cohesive energies of 22 transition metals missed by 0.4 eV per atom on average, and a compound carries its elements' errors in proportion.", "Our list of phases has no other structure of this formula, so none was compared.", "The gap of a halide in r²SCAN+rVV10 is typically 25 to 35% too narrow, by our tests."], "caution": "Some of these results are doubtful; see the notes after them.", "structure": {"cell": {"a": 7.949, "c": 4.666}, "sites": [["Hg", "3e", 0.5, 0, 0], ["Hf", "1b", 0, 0, 0.5], ["Te", "2d", "1/3", "2/3", 0.2883], ["F", "6i", 0.121, 0.879, 0.2619]], "relaxed_in": "r²SCAN+rVV10", "before_relaxation": {"source": "a calculated one, made by putting other elements into a structure from the Materials Project or the Crystallography Open Database and relaxing it with the learned potential PET-OMat", "space_group": "P-3m1", "cell": {"a": 7.935, "c": 5.817}, "sites": [["Hg", "3e", 0.5, 0, 0], ["Hf", "1b", 0, 0, 0.5], ["Te", "2d", "1/3", "2/3", 0.2418], ["F", "6i", 0.1204, 0.8796, 0.3022]]}}, "values": {"formation_energy_eV_per_atom": -2.199, "energy_above_hull_meV_per_atom": 30, "cohesive_energy_eV_per_atom": 3.8, "band_gap_eV": 2.78, "gap_is_direct": false, "least_direct_gap_eV": 3.01, "density_g_per_cm3": 7.47, "volume_Å3_per_atom": 21.28, "magnetic_order": "none", "formation_energy_with_spin_orbit_eV_per_atom": -2.195, "band_gap_with_spin_orbit_eV": 2.7, "least_direct_gap_with_spin_orbit_eV": 2.88, "dimensions_of_bonding": 2, "is_polar": false, "nearest_neighbours_Å": {"Hf–F": 2.0, "Hg–Te": 2.66}, "neighbours": {"Hg": "2 Te at 2.66 Å (180° apart)", "Hf": "6 F at 2.00 Å [HfF₆ octahedron]", "Te": "3 Hg at 2.66 Å", "F": "1 Hf at 2.00 Å"}, "shortest_distances_of_other_pairs_Å": {"Hg–F": 2.93, "Hg–Hg": 3.97}, "lowest_mixture_of_other_formulas": [{"formula": "HfF4", "space_group": "P2_1/c", "share_of_atoms": 0.417, "formation_energy_eV_per_atom": -4.119, "structure_is_by_analogy": true}, {"formula": "HgTe", "space_group": "F-43m", "share_of_atoms": 0.25, "formation_energy_eV_per_atom": -0.161, "structure_is_from": "the Materials Project"}, {"formula": "TeF4", "space_group": "P2_12_12_1", "share_of_atoms": 0.208, "formation_energy_eV_per_atom": -2.272, "structure_is_from": "the Materials Project"}, {"formula": "Hg", "share_of_atoms": 0.125}], "energy_above_that_mixture_meV_per_atom": 30}, "notes_on_the_results": {"notes": ["DFT reaches this structure both by itself and after a learned potential has taken the relaxation's first steps. No distortion of lower symmetry was looked for, except any that an order of spins or orbitals brings, so the crystal may be unstable against one.", "The crystal's relaxation moved far from the starting structure.", "The strongest bonds, judged by their lengths, form layers and separate HfF₆ groups, and the shortest contact between those is Te–F at 2.93 Å.", "The formation energy is relative to solid Hg, hcp Hf, trigonal Te and F₂ molecules.", "The HfF₄ in the mixture lies 9 meV per atom below a measured form, which is in space group C2/c (COD 1539700).", "No moments survive from a start with parallel spins.", "The band gap is indirect, from M to a point near k = (0, 0, 0.06). The least direct gap lies at a point near k = (0, 0, 0.06). Here k is in the reciprocal axes of the conventional cell."]}, "run_times": {"relaxation_and_ground_state": ["r²SCAN+rVV10 single point, 3 runs (12 atoms, 36 k-points): from 11 s to 33 s (spin-polarised) on 4 vCPUs (Intel Xeon), summing to 64 s.", "r²SCAN+rVV10 relaxation, 3 runs (12 atoms, 36 k-points): from 14 s (2 steps) to 32 s (8 steps) on 4 vCPUs (Intel Xeon), summing to 76 s.", "r²SCAN+rVV10 relaxation (12 atoms, 180 k-points, 2 steps): 6 s on 16 vCPUs (AMD EPYC).", "r²SCAN+rVV10 single point with band energies (12 atoms, 36 k-points, bands at 54 k-points): 7 s on 16 vCPUs (AMD EPYC).", "r²SCAN+rVV10 single point with band energies, 2 runs (12 atoms, 36 k-points): 12 s (bands at 6 k-points) and 34 s (bands at 40 k-points) on 4 vCPUs (Intel Xeon).", "r²SCAN+rVV10+SOC single point with band energies (12 atoms, 36 k-points, bands at 11 k-points): 9 s on 16 vCPUs (AMD EPYC).", "Together these used 18 vCPU-minutes."]}}